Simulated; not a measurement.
{"property": "core-level binding energies and their shifts (XPS)", "surface": "bare In₀.₅Ga₀.₅As(110)", "species": "SiH2Cl2 (dichlorosilane), after a reaction on the surface. It is split into ClH2Si (bonded to the surface's As) and Cl (bonded to the surface's Ga). Within the adsorbate 1 Si–Cl bond opened.", "structure_from": "r²SCAN+rVV10 in our DFT code relaxed it, after a search with a learned potential. That search was for the whole adsorbate and met this product on the way, so other products may lie lower, and the barrier to it wasn't calculated. In that functional it lies at -1.23 eV from the clean slab and the free adsorbate.", "series": ["Core levels of the products of the adsorption of the chlorosilanes on bare In₀.₅Ga₀.₅As(110), changing the number of Cl", "Core levels of the products of the adsorption of the disubstituted silanes, SiH2X2, on bare In₀.₅Ga₀.₅As(110), changing the group X", "Core levels of the products of the adsorption of SiH2Cl2 on the bare (110) faces of zinc-blende semiconductors, changing the compound"], "slab": "The slab was cut from the bulk crystal, with 5 atomic layers and a bare, relaxed back. The lowest 2 are held. Here its cell has 30 As, 15 In, 15 Ga, Si, 2 H and 2 Cl in all, on 1.46 nm², which makes 0.69 of the added species per nm². The alloy is modelled as ordered, with alternate cube planes of In and Ga, so that the two alternate along the face's chains.", "definition": "A binding energy is the energy that takes one electron out of that atom's core shell, with the other electrons relaxed and the nuclei held, as in the main line of an X-ray photoelectron spectrum (XPS). It counts from the clean face's vacuum level, with the substrate's own lines held where they are on the clean face, as spectra are aligned in practice. A measured spectrum counts from the sample's Fermi level, and so lies several eV lower, so it's the distances between the lines here, the substrate's included, that compare with one. A shift is this line less the other, so that a positive one is a higher binding energy. Its initial-state part is the change in the depth of the shell's Kohn–Sham level without a hole, and its final-state part is the rest, which is negative where the hole is better screened. Satellites, multiplets and vibrations are left out.", "method": "Plane-wave PAW DFT in VASP 6.6.1, in r²SCAN, HSE06 and PBEsol, all on that one structure, with a cutoff of 450 eV, real-space projectors, Gaussian smearing of 0.05 eV, a shifted 2×2 mesh, and the Coulomb kernel cut off across the vacuum. The PAW files are As_GW, In_d, Ga_d, Si_GW, H and Cl_GW. Each energy is the difference of two self-consistent total energies, with and without the hole (ΔSCF). The hole is spherical and has no spin, and the rest of the core is frozen. The runs have no spin. The electron leaves the slab. Our own classical correction turns the thin slab, with a hole in every cell, into a thick solid with one hole. It treats the hole as a charge in a layered dielectric (after Komsa and Pasquarello, Phys. Rev. Lett. 110, 095505, 2013), whose permittivity is the slab's own answer to a field in r²SCAN. With a hole the bands' fillings are held, with few or no empty bands, so VASP's warnings of too few bands and of their order are expected. The energy is minimised until a step gains under 3 meV, or for at most 16 steps (twice, if those still gain over 30), in PBEsol from the ground state's orbitals, and then in each other functional from the last one's. That aims at the state which grows out of the ground state, though where the hole pulls an empty level down, electrons can drift into it. HSE06 took one point of that mesh, plus r²SCAN's change from there to the whole mesh. Charges are Bader's, from critic2, and count the hole's own. They're only a rough guide to a shift, since a hole makes its atom's basin swell, and the border between two atoms of one element moves easily. So a species' gain of Bader electrons overstates what the hole draws from the slab, most of all where its atom is bonded to the surface. A bond here is a distance within about 0.4 Å of the sum of two covalent radii. For H that is 0.3 Å, so a line's fragment may be named without an H that bridges to the surface.", "scale": "The calculation gives only differences, so each functional is made to match one measured line of each element, which no shift depends on: Si 2p3/2 at 107.1 eV in SiH4 gas (our estimate from the 107.3 eV that Ozaki et al., 2016 give for Si 2p, which we take for the doublet's centre); Cl 2p3/2 at 207.39 eV in HCl gas (as given by Beach, 1985); As 3d5/2 at 41.7 eV from the Fermi level in arsenic (as given by the X-Ray Data Booklet), with HSE06 made to match r²SCAN on AsH3 gas instead; Ga 2p3/2 at 1116.4 eV from the Fermi level in gallium (as given by the X-Ray Data Booklet), with HSE06 made to match r²SCAN on GaMe3 gas instead; In 3d5/2 at 443.9 eV from the Fermi level in indium (as given by the X-Ray Data Booklet), with HSE06 made to match r²SCAN on InMe3 gas instead. ", "known_errors": "Our lab check was on bare and ended faces of Si, Ge, diamond and SiC, small organic molecules on Si and Ge, and bare III–V faces. r²SCAN missed 31 measured shifts between two lines of one element in one sample by 0.12 eV on average, or 25% of their mean size (HSE06 by 0.12 eV and PBEsol by 0.14 eV), and by 0.6 at most, and had the right sign in 24 of the 25 of 0.2 eV or more. It missed 6 distances between lines of unlike elements by 0.17 eV on average, or 0.06% (HSE06 by 0.16 eV and PBEsol by 0.24 eV), and by 0.3 at most. In a change of those from one species or surface to another it missed by 0.23 eV, or 25% of the changes' mean size. That met our own marks. It had no case like this one, with such a species on this sort of substrate, so these values' errors may be larger. The scale of As, Ga and In is set in a metallic crystal, and carries over to other materials less well. On such scales r²SCAN's binding energies of gases were off from measurements by -0.1 to +0.1 eV for Sn, -1.2 to -0.3 eV for Ti, -1.1 to -0.3 eV for Cr, +0.3 to +0.4 eV for Fe and +0.2 to +0.9 eV for Co (at most 0.3%), and no other element was tested. A distance between such a line and another element's has that error too, and shifts between like compounds should be surer. On the molecules by which we chose the PAW files, r²SCAN's shifts differed on average from those of all-electron PySCF, whose whole core relaxes, by 0.18 eV for Si (7%; 6 molecules; 0.11 eV in the final-state part alone), 0.09 eV for Cl (3%; 7 molecules; 0.03 eV in the final-state part alone), 0.07 eV for As (3%; 3 molecules; 0.03 eV in the final-state part alone), 0.04 eV for Ga (2%; 4 molecules; 0.29 eV in the final-state part alone) and 0.04 eV for In (2%; 3 molecules; 0.08 eV in the final-state part alone). In tests on a few insulators and semiconductors, a line moved by 0.03 eV on average and 0.16 at most with the holes twice as far apart, at the same coverage (21 holes, in PBEsol); by 0.03 eV on average and 0.10 at most with a thicker slab (9 holes, in PBEsol); by 0.01 eV on average and 0.08 at most with a finer k-mesh (15 holes, in PBEsol); by 0.03 eV on average and 0.13 at most with a cutoff of 600 eV and exact projectors (9 holes, in r²SCAN). Between our thin slabs of one compound, the distance of the substrate's own lines from each other varies by up to about 0.4 eV (0.7 in SrTiO₃). No shift of a surface species from a free molecule was checked against measurements, and such a one also has the error of the face's vacuum level. The lines are for this coverage, and include the field of the species in the other cells. In three PBEsol tests outside metals, a quarter of the coverage moved a line by 0.14 to 0.37 eV, or 14 to 27% of the species' change to the vacuum level. A line also depends on its structure: bonds 0.02 Å shorter moved one molecule's Hf 4f by 0.22 eV.", "substrate": {"about": "Its own lines are of a hole on one atom near the clean slab's middle, which is only 4 Å under its outermost atoms, moved by their initial-state shifts to the mean of that element's atoms there.", "binding_energy_eV": {"In 3d5/2": {"r²SCAN": 449.01, "HSE06": 448.97, "PBEsol": 448.91}, "Ga 2p3/2": {"r²SCAN": 1121.79, "HSE06": 1121.81, "PBEsol": 1121.62}, "As 3d5/2": {"r²SCAN": 45.48, "HSE06": 45.52, "PBEsol": 45.56}}, "electronic_permittivity_in_the_slab's_middle_in_r²SCAN": 12.0, "change_of_the_vacuum_level_from_the_clean_face's_in_r²SCAN_eV": 0.14}, "lines": [{"line": "Si 2p3/2", "atom": "Si1", "which_is": "Si in ClH2Si, bonded to 2 H and Cl, and to As of the surface", "atoms_like_it_with_itself": 1, "bond_lengths_ang": {"H": [1.48, 1.48], "Cl": [2.1], "surface As": [2.32]}, "height_over_the_clean_face's_outermost_heavy_atom_ang": 1.2, "binding_energy_eV": {"r²SCAN": 106.31, "HSE06": 106.35, "PBEsol": 106.15}, "shifts": [{"from": "free SiH2Cl2's Si bonded to 2 H and 2 Cl", "eV": {"r²SCAN": -2.53, "HSE06": -2.53, "PBEsol": -2.59}, "initial-state_part_in_r²SCAN_eV": -0.12, "final-state_part_in_r²SCAN_eV": -2.41}], "in_r²SCAN": {"bader_charge_without_and_with_the_hole_e": [2.34, 1.24], "species'_gain_of_bader_electrons_with_the_hole": 0.94, "correction_for_the_hole's_images_already_included_eV": 2.15}}, {"line": "Cl 2p3/2", "atom": "Cl2", "which_is": "Cl, bonded to Ga of the surface", "atoms_like_it_with_itself": 1, "bond_lengths_ang": {"surface Ga": [2.2]}, "height_over_the_clean_face's_outermost_heavy_atom_ang": 1.4, "binding_energy_eV": {"r²SCAN": 202.78, "HSE06": 202.74, "PBEsol": 202.81}, "shifts": [{"from": "free SiH2Cl2's Cl bonded to Si", "eV": {"r²SCAN": -3.67, "HSE06": -3.69, "PBEsol": -3.64}, "initial-state_part_in_r²SCAN_eV": -1.31, "final-state_part_in_r²SCAN_eV": -2.36}], "in_r²SCAN": {"bader_charge_without_and_with_the_hole_e": [-0.63, 0.05], "species'_gain_of_bader_electrons_with_the_hole": 0.27, "correction_for_the_hole's_images_already_included_eV": 2.17}}, {"line": "Cl 2p3/2", "atom": "Cl3", "which_is": "Cl in ClH2Si, bonded to Si", "atoms_like_it_with_itself": 1, "bond_lengths_ang": {"Si": [2.1]}, "height_over_the_clean_face's_outermost_heavy_atom_ang": 1.4, "binding_energy_eV": {"r²SCAN": 204.87, "HSE06": 204.83, "PBEsol": 204.75}, "shifts": [{"from": "free SiH2Cl2's Cl bonded to Si", "eV": {"r²SCAN": -1.58, "HSE06": -1.61, "PBEsol": -1.7}, "initial-state_part_in_r²SCAN_eV": 0.6, "final-state_part_in_r²SCAN_eV": -2.18}], "in_r²SCAN": {"bader_charge_without_and_with_the_hole_e": [-0.76, -0.04], "species'_gain_of_bader_electrons_with_the_hole": 0.44, "correction_for_the_hole's_images_already_included_eV": 2.2}}, {"line": "As 3d5/2", "atom": "As4", "which_is": "surface As bonded to 2 Ga and In, and to Si of the species", "atoms_like_it_with_itself": 1, "bond_lengths_ang": {"Ga": [2.48, 2.58], "In": [2.65], "species Si": [2.32]}, "height_over_the_clean_face's_outermost_heavy_atom_ang": -0.5, "binding_energy_eV": {"r²SCAN": 46.01, "HSE06": 46.07, "PBEsol": 46.04}, "shifts": [{"from": "the substrate's own line", "eV": {"r²SCAN": 0.53, "HSE06": 0.55, "PBEsol": 0.48}, "initial-state_part_in_r²SCAN_eV": 0.28, "final-state_part_in_r²SCAN_eV": 0.25}], "in_r²SCAN": {"bader_charge_without_and_with_the_hole_e": [-0.9, -0.97], "correction_for_the_hole's_images_already_included_eV": 2.0}}, {"line": "Ga 2p3/2", "atom": "Ga5", "which_is": "surface Ga bonded to 3 As, and to Cl of the species", "atoms_like_it_with_itself": 1, "bond_lengths_ang": {"As": [2.43, 2.46, 2.58], "species Cl": [2.2]}, "height_over_the_clean_face's_outermost_heavy_atom_ang": -0.4, "binding_energy_eV": {"r²SCAN": 1121.9, "HSE06": 1121.94, "PBEsol": 1121.73}, "shifts": [{"from": "the substrate's own line", "eV": {"r²SCAN": 0.11, "HSE06": 0.12, "PBEsol": 0.11}, "initial-state_part_in_r²SCAN_eV": -0.23, "final-state_part_in_r²SCAN_eV": 0.34}], "in_r²SCAN": {"bader_charge_without_and_with_the_hole_e": [0.94, 0.93], "correction_for_the_hole's_images_already_included_eV": 2.01}}], "agreement_of_the_functionals": {"shifts_whose_sign_they_agree_on": 5, "shifts_whose_sign_they_disagree_on": 0, "their_mean_span": "0.06 eV, or 4% of the shifts' mean size"}, "clean_face's_top_atoms'_binding_energies_in_r²SCAN_eV": ["As bonded to Ga and 2 In, 0.0 Å deep: 45.30", "Ga bonded to 3 As, 0.8 Å deep: 1121.99", "As bonded to 2 Ga and In, 0.2 Å deep: 45.30"], "structure": {"about": "In Å, with z along the outward normal. The atoms with lines are numbered, and the rest of the species and the slab's nearest atoms follow.", "cell_ang": [[10.16, 0.0, 0.0], [-0.061, 14.347, 0.0], [0.0, 0.0, 22.0]], "atoms": ["Si1 0.00 0.00 0.00", "Cl2 -3.71 -2.43 0.24", "Cl3 2.07 -0.25 0.22", "As4 -0.84 -1.28 -1.75", "Ga5 -3.41 -1.25 -1.59", "H -0.19 1.45 -0.27", "H -0.57 -0.37 1.31", "As -4.06 1.05 -1.15", "As -4.09 -2.61 -3.52", "Ga 0.13 -0.13 -3.73", "In 0.43 -3.60 -1.89", "Ga 0.32 3.72 -2.04", "In -6.56 1.35 -1.80", "As -0.76 2.15 -3.55"]}, "run_times": ["the ground state of a slab in VASP, in PBEsol and then r²SCAN, with its answer to a field (65 atoms): 1,021 s on 16 vCPUs (AMD EPYC).", "the ground state of a slab in VASP, in PBEsol and then r²SCAN and then HSE06 (65 atoms): 1,021 s on 16 vCPUs (Intel Xeon).", "a core hole of a slab in VASP, in PBEsol and then r²SCAN, 5 runs (65 atoms): 393 to 574 s each on 16 vCPUs (AMD EPYC, Intel Xeon).", "a core hole of a slab in VASP, in PBEsol and then r²SCAN and then HSE06, 5 runs (65 atoms): 728 to 1,391 s each on 16 vCPUs (AMD EPYC, Intel Xeon)."]}